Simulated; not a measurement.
{"material": "amorphous Zr₀.₆La₀.₄O₁.₈ on 4H-SiC", "family": "amorphous insulators on GaN and silicon carbide", "design": {"channel": "4H-SiC", "host": "Zr", "guest": "La", "share": 0.4, "nitrogen": 0}, "what": "one periodic stack of amorphous Zr₀.₆La₀.₄O₁.₈ and 4H-SiC(0001), with two interfaces", "formula": "La12Zr18C120H24O66Si120", "method": "Quenched from the melt with the learned potential PET-MAD, and partly relaxed in r²SCAN with the channel's inner planes held. The barriers use this stack's line-up, HSE06 edges for the channel, and dielectric-dependent PBE0 edges for the vibrating glass. The channel is two mirrored halves, whose backs are capped with hydrogen and face each other across a gap.", "check_against_measurements": {"summary": "Barriers for holes were compared with 18 photoemission values from three groups, mostly of simple oxides on GaN. A change of insulator within one group's values was 0.63 eV off, against 1.03 eV for predicting no change, but among the metal oxides alone it was hardly better than predicting no change. Barriers for electrons failed the same check (1.6 eV off, no better than no change), and oxynitrides, the interface's own dipole and the other properties are unchecked.", "properties": {"barrier for holes": {"bar": "missed, with an error in a change of 0.63 eV, where 0.5 was allowed and predicting no change gives 1.03", "least_change_taken_as_resolved": "0.65 eV"}}, "failed": {"barrier for electrons": "an error in a change of 1.63 eV, against a bar of 0.50 and 1.60 for predicting no change"}}, "known_limit": "Against 12 measured cases on GaN and SiC, ten of this method's conduction edges were within about 0.8 eV, as often high as low. MgO's was about 3 eV too low, and that of an oxide of Al and Ti 1.5 eV too high. So a change in the barrier for electrons between insulators was no better than predicting none.", "caveats": ["By our own rule, a cell is partly crystallised if its cations' strongest Bragg peak is over half a perfect crystal's. Glassy ones have 0.15 to 0.4 of it, and some lie between.", "The hybrid's gaps of these glasses can miss those of real films by about 2 eV either way. Silica's is 9.9 eV against a measured 8.9 (Afanas'ev and Stesmans, 2000), and MgO's barriers on GaN are 2.3 eV for holes and 0.1 for electrons, against a measured 1.2 and 2.8 (Supardan and colleagues, 2019)."], "quench_ps": 13.8, "partly_crystallised": false, "strongest_bragg_peak_of_the_cations": 0.255, "barriers_ev": {"electrons": 0.341, "holes": 2.055}, "r2scan_gap_at_one_k_point_ev": 2.045, "largest_force_left_ev_angstrom": 0.092, "structure_from_learned_potential": {"lattice_angstrom": [[9.228, 5.328, 0.0], [-9.228, 5.328, 0.0], [0.0, 0.0, 43.248]], "sites_fractional": [["Si", 0.0007, 0.5028, 0.6346], ["Si", 0.1665, 0.837, 0.6331], ["Si", 0.9988, 0.0043, 0.6323], ["Si", 0.167, 0.3379, 0.6333], ["Si", 0.3333, 0.6696, 0.6351], ["Si", 0.3322, 0.1683, 0.6322], ["Si", 0.5004, 0.502, 0.6351], ["Si", 0.6637, 0.837, 0.6325], ["Si", 0.4984, 0.0002, 0.6321], ["Si", 0.6631, 0.3303, 0.6336], ["Si", 0.8331, 0.6705, 0.6346], ["Si", 0.8341, 0.1713, 0.6322], ["C", 0.1669, 0.6685, 0.6199], ["C", 0.3329, 0.0025, 0.6185], ["C", 0.1665, 0.1704, 0.6189], ["C", 0.3343, 0.5037, 0.6202], ["C", 0.4966, 0.833, 0.6187], ["C", 0.4995, 0.3352, 0.6194], ["C", 0.6664, 0.6695, 0.62], ["C", 0.832, 0.0026, 0.6186], ["C", 0.6658, 0.1671, 0.6184], ["C", 0.8319, 0.5009, 0.6207], ["C", 0.9988, 0.8363, 0.6192], ["C", 0.0012, 0.3377, 0.619], ["Si", 0.1668, 0.6666, 0.5758], ["Si", 0.3332, 0.0003, 0.575], ["Si", 0.1667, 0.1675, 0.5751], ["Si", 0.3336, 0.501, 0.5759], ["Si", 0.4989, 0.8326, 0.5752], ["Si", 0.5001, 0.3339, 0.5755], ["Si", 0.6666, 0.6669, 0.5758], ["Si", 0.8329, 0.0002, 0.575], ["Si", 0.6665, 0.1668, 0.575], ["Si", 0.8331, 0.5002, 0.576], ["Si", 0.9994, 0.8335, 0.5754], ["Si", 0.0004, 0.3345, 0.5753], ["C", 0.1667, 0.5, 0.561], ["C", 0.3333, 0.8333, 0.561], ["C", 0.1667, 1.0, 0.561], ["C", 0.3333, 0.3333, 0.561], ["C", 0.5, 0.6667, 0.561], ["C", 0.5, 0.1667, 0.561], ["C", 0.6667, 0.5, 0.561], ["C", 0.8333, 0.8333, 0.561], ["C", 0.6667, 1.0, 0.561], ["C", 0.8333, 0.3333, 0.561], ["C", 0.0, 0.6667, 0.561], ["C", 0.0, 0.1667, 0.561], ["Si", 0.1667, 0.5, 0.5172], ["Si", 0.3333, 0.8333, 0.5172], ["Si", 0.1667, 1.0, 0.5172], ["Si", 0.3333, 0.3333, 0.5172], ["Si", 0.5, 0.6667, 0.5172], ["Si", 0.5, 0.1667, 0.5172], ["Si", 0.6667, 0.5, 0.5172], ["Si", 0.8333, 0.8333, 0.5172], ["Si", 0.6667, 1.0, 0.5172], ["Si", 0.8333, 0.3333, 0.5172], ["Si", 0.0, 0.6667, 0.5172], ["Si", 0.0, 0.1667, 0.5172], ["C", 0.1667, 0.6667, 0.5026], ["C", 0.3333, 0.0, 0.5026], ["C", 0.1667, 0.1667, 0.5026], ["C", 0.3333, 0.5, 0.5026], ["C", 0.5, 0.8333, 0.5026], ["C", 0.5, 0.3333, 0.5026], ["C", 0.6667, 0.6667, 0.5026], ["C", 0.8333, 0.0, 0.5026], ["C", 0.6667, 0.1667, 0.5026], ["C", 0.8333, 0.5, 0.5026], ["C", 0.0, 0.8333, 0.5026], ["C", 0.0, 0.3333, 0.5026], ["Si", 0.1667, 0.6667, 0.459], ["Si", 0.3333, 0.0, 0.459], ["Si", 0.1667, 0.1667, 0.459], ["Si", 0.3333, 0.5, 0.459], ["Si", 0.5, 0.8333, 0.459], ["Si", 0.5, 0.3333, 0.459], ["Si", 0.6667, 0.6667, 0.459], ["Si", 0.8333, 0.0, 0.459], ["Si", 0.6667, 0.1667, 0.459], ["Si", 0.8333, 0.5, 0.459], ["Si", 0.0, 0.8333, 0.459], ["Si", 0.0, 0.3333, 0.459], ["C", 1.0, 0.5, 0.4446], ["C", 0.1667, 0.8333, 0.4446], ["C", 0.0, 0.0, 0.4446], ["C", 0.1667, 0.3333, 0.4446], ["C", 0.3333, 0.6667, 0.4446], ["C", 0.3333, 0.1667, 0.4446], ["C", 0.5, 0.5, 0.4446], ["C", 0.6667, 0.8333, 0.4446], ["C", 0.5, 1.0, 0.4446], ["C", 0.6667, 0.3333, 0.4446], ["C", 0.8333, 0.6667, 0.4446], ["C", 0.8333, 0.1667, 0.4446], ["Si", 1.0, 0.5, 0.4008], ["Si", 0.1667, 0.8333, 0.4008], ["Si", 0.0, 0.0, 0.4008], ["Si", 0.1667, 0.3333, 0.4008], ["Si", 0.3333, 0.6667, 0.4008], ["Si", 0.3333, 0.1667, 0.4008], ["Si", 0.5, 0.5, 0.4008], ["Si", 0.6667, 0.8333, 0.4008], ["Si", 0.5, 1.0, 0.4008], ["Si", 0.6667, 0.3333, 0.4008], ["Si", 0.8333, 0.6667, 0.4008], ["Si", 0.8333, 0.1667, 0.4008], ["C", 0.1667, 0.6667, 0.3862], ["C", 0.3333, 0.0, 0.3862], ["C", 0.1667, 0.1667, 0.3862], ["C", 0.3333, 0.5, 0.3862], ["C", 0.5, 0.8333, 0.3862], ["C", 0.5, 0.3333, 0.3862], ["C", 0.6667, 0.6667, 0.3862], ["C", 0.8333, 0.0, 0.3862], ["C", 0.6667, 0.1667, 0.3862], ["C", 0.8333, 0.5, 0.3862], ["C", 0.0, 0.8333, 0.3862], ["C", 0.0, 0.3333, 0.3862], ["H", 0.1667, 0.6667, 0.3615], ["H", 0.3333, 0.0, 0.3615], ["H", 0.1667, 0.1667, 0.3615], ["H", 0.3333, 0.5, 0.3615], ["H", 0.5, 0.8333, 0.3615], ["H", 0.5, 0.3333, 0.3615], ["H", 0.6667, 0.6667, 0.3615], ["H", 0.8333, 0.0, 0.3615], ["H", 0.6667, 0.1667, 0.3615], ["H", 0.8333, 0.5, 0.3615], ["H", 0.0, 0.8333, 0.3615], ["H", 0.0, 0.3333, 0.3615], ["Si", 0.0096, 0.5015, 0.0003], ["Si", 0.167, 0.8364, 0.0001], ["Si", 0.9974, 0.9999, 0.0001], ["Si", 0.1699, 0.3322, 0.9999], ["Si", 0.3371, 0.6706, 0.0003], ["Si", 0.3299, 0.1654, 0.9984], ["Si", 0.5041, 0.5047, 0.9964], ["Si", 0.6685, 0.8418, 0.9988], ["Si", 0.5019, 0.0042, 0.0005], ["Si", 0.6698, 0.3366, 0.9978], ["Si", 0.8368, 0.6661, 0.9986], ["Si", 0.8371, 0.1718, 0.0], ["C", 0.1711, 0.6717, 0.0146], ["C", 0.3344, 0.0023, 0.0141], ["C", 0.1662, 0.1652, 0.0144], ["C", 0.3372, 0.5028, 0.0133], ["C", 0.5018, 0.8371, 0.0144], ["C", 0.5002, 0.3352, 0.012], ["C", 0.6696, 0.6712, 0.0122], ["C", 0.8338, 0.0035, 0.0144], ["C", 0.6684, 0.1702, 0.014], ["C", 0.8379, 0.5006, 0.0134], ["C", 0.0001, 0.8338, 0.0141], ["C", 0.0043, 0.3341, 0.0149], ["Si", 0.1674, 0.6676, 0.0583], ["Si", 0.3335, 0.0007, 0.0581], ["Si", 0.1667, 0.1664, 0.0581], ["Si", 0.3345, 0.5005, 0.0577], ["Si", 0.5004, 0.8339, 0.0583], ["Si", 0.4999, 0.3339, 0.057], ["Si", 0.667, 0.6673, 0.0571], ["Si", 0.8333, 0.0005, 0.0582], ["Si", 0.6669, 0.1676, 0.058], ["Si", 0.8339, 0.4999, 0.0576], ["Si", 0.9997, 0.8331, 0.0581], ["Si", 0.0006, 0.3332, 0.0583], ["C", 0.1667, 0.5, 0.0726], ["C", 0.3333, 0.8333, 0.0726], ["C", 0.1667, 1.0, 0.0726], ["C", 0.3333, 0.3333, 0.0726], ["C", 0.5, 0.6667, 0.0726], ["C", 0.5, 0.1667, 0.0726], ["C", 0.6667, 0.5, 0.0726], ["C", 0.8333, 0.8333, 0.0726], ["C", 0.6667, 1.0, 0.0726], ["C", 0.8333, 0.3333, 0.0726], ["C", 0.0, 0.6667, 0.0726], ["C", 0.0, 0.1667, 0.0726], ["Si", 0.1667, 0.5, 0.1164], ["Si", 0.3333, 0.8333, 0.1164], ["Si", 0.1667, 1.0, 0.1164], ["Si", 0.3333, 0.3333, 0.1164], ["Si", 0.5, 0.6667, 0.1164], ["Si", 0.5, 0.1667, 0.1164], ["Si", 0.6667, 0.5, 0.1164], ["Si", 0.8333, 0.8333, 0.1164], ["Si", 0.6667, 1.0, 0.1164], ["Si", 0.8333, 0.3333, 0.1164], ["Si", 0.0, 0.6667, 0.1164], ["Si", 0.0, 0.1667, 0.1164], ["C", 0.1667, 0.6667, 0.131], ["C", 0.3333, 0.0, 0.131], ["C", 0.1667, 0.1667, 0.131], ["C", 0.3333, 0.5, 0.131], ["C", 0.5, 0.8333, 0.131], ["C", 0.5, 0.3333, 0.131], ["C", 0.6667, 0.6667, 0.131], ["C", 0.8333, 0.0, 0.131], ["C", 0.6667, 0.1667, 0.131], ["C", 0.8333, 0.5, 0.131], ["C", 0.0, 0.8333, 0.131], ["C", 0.0, 0.3333, 0.131], ["Si", 0.1667, 0.6667, 0.1747], ["Si", 0.3333, 0.0, 0.1747], ["Si", 0.1667, 0.1667, 0.1747], ["Si", 0.3333, 0.5, 0.1747], ["Si", 0.5, 0.8333, 0.1747], ["Si", 0.5, 0.3333, 0.1747], ["Si", 0.6667, 0.6667, 0.1747], ["Si", 0.8333, 0.0, 0.1747], ["Si", 0.6667, 0.1667, 0.1747], ["Si", 0.8333, 0.5, 0.1747], ["Si", 0.0, 0.8333, 0.1747], ["Si", 0.0, 0.3333, 0.1747], ["C", 1.0, 0.5, 0.1891], ["C", 0.1667, 0.8333, 0.1891], ["C", 0.0, 0.0, 0.1891], ["C", 0.1667, 0.3333, 0.1891], ["C", 0.3333, 0.6667, 0.1891], ["C", 0.3333, 0.1667, 0.1891], ["C", 0.5, 0.5, 0.1891], ["C", 0.6667, 0.8333, 0.1891], ["C", 0.5, 1.0, 0.1891], ["C", 0.6667, 0.3333, 0.1891], ["C", 0.8333, 0.6667, 0.1891], ["C", 0.8333, 0.1667, 0.1891], ["Si", 1.0, 0.5, 0.2329], ["Si", 0.1667, 0.8333, 0.2329], ["Si", 0.0, 0.0, 0.2329], ["Si", 0.1667, 0.3333, 0.2329], ["Si", 0.3333, 0.6667, 0.2329], ["Si", 0.3333, 0.1667, 0.2329], ["Si", 0.5, 0.5, 0.2329], ["Si", 0.6667, 0.8333, 0.2329], ["Si", 0.5, 1.0, 0.2329], ["Si", 0.6667, 0.3333, 0.2329], ["Si", 0.8333, 0.6667, 0.2329], ["Si", 0.8333, 0.1667, 0.2329], ["C", 0.1667, 0.6667, 0.2475], ["C", 0.3333, 0.0, 0.2475], ["C", 0.1667, 0.1667, 0.2475], ["C", 0.3333, 0.5, 0.2475], ["C", 0.5, 0.8333, 0.2475], ["C", 0.5, 0.3333, 0.2475], ["C", 0.6667, 0.6667, 0.2475], ["C", 0.8333, 0.0, 0.2475], ["C", 0.6667, 0.1667, 0.2475], ["C", 0.8333, 0.5, 0.2475], ["C", 0.0, 0.8333, 0.2475], ["C", 0.0, 0.3333, 0.2475], ["H", 0.1667, 0.6667, 0.2722], ["H", 0.3333, 0.0, 0.2722], ["H", 0.1667, 0.1667, 0.2722], ["H", 0.3333, 0.5, 0.2722], ["H", 0.5, 0.8333, 0.2722], ["H", 0.5, 0.3333, 0.2722], ["H", 0.6667, 0.6667, 0.2722], ["H", 0.8333, 0.0, 0.2722], ["H", 0.6667, 0.1667, 0.2722], ["H", 0.8333, 0.5, 0.2722], ["H", 0.0, 0.8333, 0.2722], ["H", 0.0, 0.3333, 0.2722], ["Zr", 0.9751, 0.177, 0.8837], ["O", 0.6511, 0.3059, 0.6717], ["La", 0.1937, 0.5607, 0.8594], ["O", 0.695, 0.8279, 0.7267], ["Zr", 0.4561, 0.1241, 0.7032], ["O", 0.5126, 0.5125, 0.958], ["Zr", 0.1866, 0.5024, 0.7097], ["O", 0.7238, 0.6136, 0.7696], ["O", 0.1057, 0.1606, 0.7888], ["Zr", 0.4931, 0.8419, 0.7069], ["O", 0.4983, 0.9172, 0.9022], ["O", 0.4703, 0.2214, 0.8695], ["La", 0.8971, 0.4964, 0.9241], ["O", 0.3252, 0.1644, 0.6709], ["La", 0.9443, 0.5501, 0.776], ["O", 0.6575, 0.8526, 0.6705], ["O", 0.1828, 0.5975, 0.7981], ["Zr", 0.0205, 0.704, 0.7024], ["O", 0.3901, 0.6619, 0.7355], ["O", 0.989, 0.3489, 0.7231], ["O", 0.005, 0.5044, 0.6731], ["Zr", 0.3257, 0.8363, 0.9329], ["O", 0.435, 0.9012, 0.7802], ["La", 0.2601, 0.1932, 0.846], ["O", 0.171, 0.8465, 0.9613], ["O", 0.2866, 0.974, 0.9059], ["O", 0.2906, 0.1332, 0.7303], ["Zr", 0.6813, 0.0627, 0.9309], ["La", 0.6207, 0.1551, 0.7856], ["O", 0.1867, 0.6602, 0.909], ["O", 0.8536, 0.2277, 0.852], ["O", 0.8404, 0.5138, 0.7213], ["Zr", 0.6216, 0.559, 0.8095], ["O", 0.3789, 0.9322, 0.7232], ["O", 0.0005, 0.7798, 0.7983], ["O", 0.84, 0.6771, 0.6728], ["O", 0.378, 0.1586, 0.7888], ["Zr", 0.1679, 0.178, 0.7008], ["O", 0.7923, 0.0003, 0.9011], ["O", 0.9547, 0.0412, 0.8451], ["O", 0.84, 0.6592, 0.9606], ["O", 0.6675, 0.8622, 0.9607], ["O", 0.3374, 0.674, 0.6743], ["O", 0.1694, 0.3412, 0.6719], ["La", 0.8649, 0.8838, 0.7726], ["Zr", 0.8218, 0.0101, 0.7006], ["O", 0.0091, 0.8222, 0.7355], ["O", 0.5001, 0.0, 0.9616], ["O", 0.1474, 0.1471, 0.8977], ["O", 0.8322, 0.1751, 0.9622], ["O", 0.3978, 0.7994, 0.8443], ["La", 0.6661, 0.9018, 0.8451], ["O", 0.5874, 0.1006, 0.8384], ["La", 0.492, 0.3134, 0.9242], ["Zr", 0.8038, 0.3146, 0.7054], ["O", 0.9978, 0.0235, 0.6704], ["O", 0.9895, 0.9903, 0.9622], ["O", 0.1322, 0.641, 0.7306], ["O", 0.6798, 0.4037, 0.8178], ["O", 0.6942, 0.4777, 0.8948], ["O", 0.4037, 0.4386, 0.7975], ["O", 0.8403, 0.1801, 0.6701], ["O", 0.6794, 0.0693, 0.7173], ["La", 0.6558, 0.5821, 0.7138], ["O", 0.6736, 0.3405, 0.9599], ["Zr", 0.22, 0.4876, 0.9324], ["O", 0.0386, 0.3704, 0.9047], ["O", 0.4904, 0.9939, 0.67], ["O", 0.507, 0.5025, 0.6724], ["O", 0.339, 0.6779, 0.9615], ["O", 0.7372, 0.7105, 0.8416], ["O", 0.1615, 0.838, 0.6705], ["Zr", 0.9575, 0.2126, 0.8134], ["O", 0.7049, 0.2283, 0.9043], ["O", 0.991, 0.0757, 0.7284], ["O", 0.2579, 0.3634, 0.729], ["La", 0.9749, 0.7713, 0.8542], ["O", 0.2297, 0.9581, 0.8409], ["O", 0.3418, 0.5111, 0.8967], ["Zr", 0.3875, 0.7015, 0.7841], ["La", 0.226, 0.9177, 0.7724], ["O", 0.1811, 0.3308, 0.9623], ["O", 0.311, 0.1488, 0.9603], ["Zr", 0.2944, 0.2711, 0.7692], ["O", 0.1338, 0.3239, 0.8444], ["O", 0.6079, 0.2627, 0.7323], ["O", 0.8777, 0.3168, 0.7876], ["O", 0.9299, 0.5232, 0.8614], ["O", 0.7768, 0.0301, 0.7973], ["O", 0.5746, 0.7318, 0.8005], ["La", 0.7219, 0.7295, 0.9275], ["Zr", 0.7146, 0.3307, 0.861], ["O", 0.9636, 0.825, 0.9064], ["Zr", 0.4064, 0.9844, 0.8644], ["Zr", 0.1247, 0.9938, 0.93], ["O", 0.0389, 0.5029, 0.9632]]}, "structure_after_r2scan": {"lattice_angstrom": [[9.228, 5.328, 0.0], [-9.228, 5.328, 0.0], [0.0, 0.0, 43.248]], "sites_fractional": [["Si", 0.0002, 0.5005, 0.6349], ["Si", 0.166, 0.8353, 0.6336], ["Si", 0.9985, 0.002, 0.6325], ["Si", 0.1663, 0.336, 0.6338], ["Si", 0.3323, 0.6675, 0.6353], ["Si", 0.3319, 0.1668, 0.6326], ["Si", 0.4992, 0.4999, 0.6354], ["Si", 0.6625, 0.8347, 0.6328], ["Si", 0.4977, 0.9983, 0.6326], ["Si", 0.6624, 0.3287, 0.6342], ["Si", 0.8324, 0.6684, 0.635], ["Si", 0.8335, 0.1687, 0.6327], ["C", 0.1661, 0.6671, 0.6201], ["C", 0.3323, 0.0008, 0.6188], ["C", 0.1661, 0.1689, 0.6191], ["C", 0.3333, 0.5018, 0.6203], ["C", 0.496, 0.8316, 0.6188], ["C", 0.4991, 0.3336, 0.6196], ["C", 0.6657, 0.6677, 0.6202], ["C", 0.8314, 0.0006, 0.6188], ["C", 0.6654, 0.1655, 0.6188], ["C", 0.8314, 0.4992, 0.6209], ["C", 0.9985, 0.8344, 0.6194], ["C", 0.0003, 0.3354, 0.6193], ["Si", 0.1667, 0.6664, 0.576], ["Si", 0.3331, 1.0, 0.5753], ["Si", 0.1667, 0.1673, 0.5753], ["Si", 0.3334, 0.5006, 0.576], ["Si", 0.4987, 0.8324, 0.5753], ["Si", 0.5, 0.3335, 0.5757], ["Si", 0.6665, 0.6666, 0.576], ["Si", 0.8328, 0.9999, 0.5752], ["Si", 0.6664, 0.1665, 0.5753], ["Si", 0.8329, 0.4997, 0.5762], ["Si", 0.9994, 0.8332, 0.5756], ["Si", 0.0003, 0.3341, 0.5755], ["C", 0.1667, 0.5, 0.561], ["C", 0.3333, 0.8333, 0.561], ["C", 0.1667, 1.0, 0.561], ["C", 0.3333, 0.3333, 0.561], ["C", 0.5, 0.6667, 0.561], ["C", 0.5, 0.1667, 0.561], ["C", 0.6667, 0.5, 0.561], ["C", 0.8333, 0.8333, 0.561], ["C", 0.6667, 1.0, 0.561], ["C", 0.8333, 0.3333, 0.561], ["C", 0.0, 0.6667, 0.561], ["C", 0.0, 0.1667, 0.561], ["Si", 0.1667, 0.5, 0.5172], ["Si", 0.3333, 0.8333, 0.5172], ["Si", 0.1667, 1.0, 0.5172], ["Si", 0.3333, 0.3333, 0.5172], ["Si", 0.5, 0.6667, 0.5172], ["Si", 0.5, 0.1667, 0.5172], ["Si", 0.6667, 0.5, 0.5172], ["Si", 0.8333, 0.8333, 0.5172], ["Si", 0.6667, 1.0, 0.5172], ["Si", 0.8333, 0.3333, 0.5172], ["Si", 0.0, 0.6667, 0.5172], ["Si", 0.0, 0.1667, 0.5172], ["C", 0.1667, 0.6667, 0.5026], ["C", 0.3333, 0.0, 0.5026], ["C", 0.1667, 0.1667, 0.5026], ["C", 0.3333, 0.5, 0.5026], ["C", 0.5, 0.8333, 0.5026], ["C", 0.5, 0.3333, 0.5026], ["C", 0.6667, 0.6667, 0.5026], ["C", 0.8333, 0.0, 0.5026], ["C", 0.6667, 0.1667, 0.5026], ["C", 0.8333, 0.5, 0.5026], ["C", 0.0, 0.8333, 0.5026], ["C", 0.0, 0.3333, 0.5026], ["Si", 0.1667, 0.6667, 0.459], ["Si", 0.3333, 0.0, 0.459], ["Si", 0.1667, 0.1667, 0.459], ["Si", 0.3333, 0.5, 0.459], ["Si", 0.5, 0.8333, 0.459], ["Si", 0.5, 0.3333, 0.459], ["Si", 0.6667, 0.6667, 0.459], ["Si", 0.8333, 0.0, 0.459], ["Si", 0.6667, 0.1667, 0.459], ["Si", 0.8333, 0.5, 0.459], ["Si", 0.0, 0.8333, 0.459], ["Si", 0.0, 0.3333, 0.459], ["C", 1.0, 0.5, 0.4446], ["C", 0.1667, 0.8333, 0.4446], ["C", 0.0, 0.0, 0.4446], ["C", 0.1667, 0.3333, 0.4446], ["C", 0.3333, 0.6667, 0.4446], ["C", 0.3333, 0.1667, 0.4446], ["C", 0.5, 0.5, 0.4446], ["C", 0.6667, 0.8333, 0.4446], ["C", 0.5, 1.0, 0.4446], ["C", 0.6667, 0.3333, 0.4446], ["C", 0.8333, 0.6667, 0.4446], ["C", 0.8333, 0.1667, 0.4446], ["Si", 1.0, 0.5, 0.4008], ["Si", 0.1667, 0.8333, 0.4008], ["Si", 0.0, 0.0, 0.4008], ["Si", 0.1667, 0.3333, 0.4008], ["Si", 0.3333, 0.6667, 0.4008], ["Si", 0.3333, 0.1667, 0.4008], ["Si", 0.5, 0.5, 0.4008], ["Si", 0.6667, 0.8333, 0.4008], ["Si", 0.5, 1.0, 0.4008], ["Si", 0.6667, 0.3333, 0.4008], ["Si", 0.8333, 0.6667, 0.4008], ["Si", 0.8333, 0.1667, 0.4008], ["C", 0.1667, 0.6667, 0.3862], ["C", 0.3333, 0.0, 0.3862], ["C", 0.1667, 0.1667, 0.3862], ["C", 0.3333, 0.5, 0.3862], ["C", 0.5, 0.8333, 0.3862], ["C", 0.5, 0.3333, 0.3862], ["C", 0.6667, 0.6667, 0.3862], ["C", 0.8333, 0.0, 0.3862], ["C", 0.6667, 0.1667, 0.3862], ["C", 0.8333, 0.5, 0.3862], ["C", 0.0, 0.8333, 0.3862], ["C", 0.0, 0.3333, 0.3862], ["H", 0.1667, 0.6667, 0.3615], ["H", 0.3333, 0.0, 0.3615], ["H", 0.1667, 0.1667, 0.3615], ["H", 0.3333, 0.5, 0.3615], ["H", 0.5, 0.8333, 0.3615], ["H", 0.5, 0.3333, 0.3615], ["H", 0.6667, 0.6667, 0.3615], ["H", 0.8333, 0.0, 0.3615], ["H", 0.6667, 0.1667, 0.3615], ["H", 0.8333, 0.5, 0.3615], ["H", 0.0, 0.8333, 0.3615], ["H", 0.0, 0.3333, 0.3615], ["Si", 0.0081, 0.4986, 0.0006], ["Si", 0.1665, 0.8325, 0.0005], ["Si", 0.9972, 0.9971, 0.0004], ["Si", 0.1682, 0.3291, 0.0009], ["Si", 0.3351, 0.6656, 0.0009], ["Si", 0.3288, 0.1615, 0.9985], ["Si", 0.5029, 0.5016, 0.9979], ["Si", 0.6677, 0.8374, 0.9993], ["Si", 0.5006, 0.9992, 0.0005], ["Si", 0.6652, 0.3318, 0.9978], ["Si", 0.8351, 0.6625, 0.9991], ["Si", 0.8352, 0.1688, 0.0004], ["C", 0.1697, 0.6682, 0.0149], ["C", 0.3339, 0.9991, 0.0142], ["C", 0.1655, 0.1623, 0.0147], ["C", 0.3356, 0.4994, 0.0142], ["C", 0.5007, 0.8329, 0.0146], ["C", 0.498, 0.3316, 0.0126], ["C", 0.6692, 0.6686, 0.0131], ["C", 0.8334, 0.0009, 0.0145], ["C", 0.6663, 0.1667, 0.014], ["C", 0.8356, 0.4965, 0.0134], ["C", 0.9996, 0.8308, 0.0143], ["C", 0.0025, 0.3313, 0.0152], ["Si", 0.1671, 0.6671, 0.0584], ["Si", 0.3335, 0.0001, 0.058], ["Si", 0.1665, 0.1657, 0.0581], ["Si", 0.3341, 0.4999, 0.058], ["Si", 0.5002, 0.8331, 0.0583], ["Si", 0.4993, 0.3329, 0.0571], ["Si", 0.667, 0.6671, 0.0574], ["Si", 0.8333, 0.0001, 0.0581], ["Si", 0.6664, 0.1669, 0.0578], ["Si", 0.8335, 0.499, 0.0575], ["Si", 0.9997, 0.8326, 0.058], ["Si", 0.0001, 0.3326, 0.0584], ["C", 0.1667, 0.5, 0.0726], ["C", 0.3333, 0.8333, 0.0726], ["C", 0.1667, 1.0, 0.0726], ["C", 0.3333, 0.3333, 0.0726], ["C", 0.5, 0.6667, 0.0726], ["C", 0.5, 0.1667, 0.0726], ["C", 0.6667, 0.5, 0.0726], ["C", 0.8333, 0.8333, 0.0726], ["C", 0.6667, 1.0, 0.0726], ["C", 0.8333, 0.3333, 0.0726], ["C", 0.0, 0.6667, 0.0726], ["C", 0.0, 0.1667, 0.0726], ["Si", 0.1667, 0.5, 0.1164], ["Si", 0.3333, 0.8333, 0.1164], ["Si", 0.1667, 1.0, 0.1164], ["Si", 0.3333, 0.3333, 0.1164], ["Si", 0.5, 0.6667, 0.1164], ["Si", 0.5, 0.1667, 0.1164], ["Si", 0.6667, 0.5, 0.1164], ["Si", 0.8333, 0.8333, 0.1164], ["Si", 0.6667, 1.0, 0.1164], ["Si", 0.8333, 0.3333, 0.1164], ["Si", 0.0, 0.6667, 0.1164], ["Si", 0.0, 0.1667, 0.1164], ["C", 0.1667, 0.6667, 0.131], ["C", 0.3333, 0.0, 0.131], ["C", 0.1667, 0.1667, 0.131], ["C", 0.3333, 0.5, 0.131], ["C", 0.5, 0.8333, 0.131], ["C", 0.5, 0.3333, 0.131], ["C", 0.6667, 0.6667, 0.131], ["C", 0.8333, 0.0, 0.131], ["C", 0.6667, 0.1667, 0.131], ["C", 0.8333, 0.5, 0.131], ["C", 0.0, 0.8333, 0.131], ["C", 0.0, 0.3333, 0.131], ["Si", 0.1667, 0.6667, 0.1747], ["Si", 0.3333, 0.0, 0.1747], ["Si", 0.1667, 0.1667, 0.1747], ["Si", 0.3333, 0.5, 0.1747], ["Si", 0.5, 0.8333, 0.1747], ["Si", 0.5, 0.3333, 0.1747], ["Si", 0.6667, 0.6667, 0.1747], ["Si", 0.8333, 0.0, 0.1747], ["Si", 0.6667, 0.1667, 0.1747], ["Si", 0.8333, 0.5, 0.1747], ["Si", 0.0, 0.8333, 0.1747], ["Si", 0.0, 0.3333, 0.1747], ["C", 1.0, 0.5, 0.1891], ["C", 0.1667, 0.8333, 0.1891], ["C", 0.0, 0.0, 0.1891], ["C", 0.1667, 0.3333, 0.1891], ["C", 0.3333, 0.6667, 0.1891], ["C", 0.3333, 0.1667, 0.1891], ["C", 0.5, 0.5, 0.1891], ["C", 0.6667, 0.8333, 0.1891], ["C", 0.5, 1.0, 0.1891], ["C", 0.6667, 0.3333, 0.1891], ["C", 0.8333, 0.6667, 0.1891], ["C", 0.8333, 0.1667, 0.1891], ["Si", 1.0, 0.5, 0.2329], ["Si", 0.1667, 0.8333, 0.2329], ["Si", 0.0, 0.0, 0.2329], ["Si", 0.1667, 0.3333, 0.2329], ["Si", 0.3333, 0.6667, 0.2329], ["Si", 0.3333, 0.1667, 0.2329], ["Si", 0.5, 0.5, 0.2329], ["Si", 0.6667, 0.8333, 0.2329], ["Si", 0.5, 1.0, 0.2329], ["Si", 0.6667, 0.3333, 0.2329], ["Si", 0.8333, 0.6667, 0.2329], ["Si", 0.8333, 0.1667, 0.2329], ["C", 0.1667, 0.6667, 0.2475], ["C", 0.3333, 0.0, 0.2475], ["C", 0.1667, 0.1667, 0.2475], ["C", 0.3333, 0.5, 0.2475], ["C", 0.5, 0.8333, 0.2475], ["C", 0.5, 0.3333, 0.2475], ["C", 0.6667, 0.6667, 0.2475], ["C", 0.8333, 0.0, 0.2475], ["C", 0.6667, 0.1667, 0.2475], ["C", 0.8333, 0.5, 0.2475], ["C", 0.0, 0.8333, 0.2475], ["C", 0.0, 0.3333, 0.2475], ["H", 0.1667, 0.6667, 0.2722], ["H", 0.3333, 0.0, 0.2722], ["H", 0.1667, 0.1667, 0.2722], ["H", 0.3333, 0.5, 0.2722], ["H", 0.5, 0.8333, 0.2722], ["H", 0.5, 0.3333, 0.2722], ["H", 0.6667, 0.6667, 0.2722], ["H", 0.8333, 0.0, 0.2722], ["H", 0.6667, 0.1667, 0.2722], ["H", 0.8333, 0.5, 0.2722], ["H", 0.0, 0.8333, 0.2722], ["H", 0.0, 0.3333, 0.2722], ["Zr", 0.9756, 0.16, 0.884], ["O", 0.6508, 0.3054, 0.6724], ["La", 0.1667, 0.541, 0.8576], ["O", 0.6981, 0.8153, 0.7265], ["Zr", 0.4534, 0.1174, 0.7035], ["O", 0.5118, 0.5115, 0.96], ["Zr", 0.1873, 0.4976, 0.7099], ["O", 0.7116, 0.5918, 0.7699], ["O", 0.1054, 0.1424, 0.7897], ["Zr", 0.4916, 0.8349, 0.7065], ["O", 0.4991, 0.9096, 0.9027], ["O", 0.4613, 0.1979, 0.8706], ["La", 0.874, 0.4616, 0.9269], ["O", 0.3249, 0.1615, 0.6711], ["La", 0.9364, 0.5334, 0.7756], ["O", 0.6544, 0.8476, 0.6707], ["O", 0.1757, 0.5957, 0.7983], ["Zr", 0.0198, 0.6973, 0.7023], ["O", 0.3897, 0.658, 0.7359], ["O", 0.9887, 0.3477, 0.7246], ["O", 0.0048, 0.5, 0.6734], ["Zr", 0.3256, 0.8249, 0.9333], ["O", 0.4318, 0.8905, 0.7828], ["La", 0.2553, 0.1752, 0.8445], ["O", 0.1718, 0.8388, 0.9617], ["O", 0.2715, 0.9453, 0.9049], ["O", 0.2908, 0.1281, 0.73], ["Zr", 0.6814, 0.0478, 0.9313], ["La", 0.6161, 0.1427, 0.7861], ["O", 0.2066, 0.6468, 0.9078], ["O", 0.8493, 0.1968, 0.852], ["O", 0.8402, 0.5052, 0.7214], ["Zr", 0.6132, 0.5415, 0.8105], ["O", 0.3858, 0.9296, 0.7249], ["O", 0.9874, 0.7598, 0.7989], ["O", 0.8392, 0.673, 0.6732], ["O", 0.3751, 0.1429, 0.7888], ["Zr", 0.1673, 0.1738, 0.7007], ["O", 0.793, 0.9825, 0.902], ["O", 0.9642, 0.0227, 0.8463], ["O", 0.8353, 0.6526, 0.9613], ["O", 0.6677, 0.8552, 0.9611], ["O", 0.336, 0.6706, 0.6745], ["O", 0.168, 0.3377, 0.6724], ["La", 0.8549, 0.863, 0.772], ["Zr", 0.8216, 0.9987, 0.7006], ["O", 0.0083, 0.8127, 0.7361], ["O", 0.4988, 0.9894, 0.9618], ["O", 0.152, 0.1356, 0.8988], ["O", 0.8288, 0.1721, 0.9625], ["O", 0.3927, 0.7774, 0.8458], ["La", 0.6606, 0.8897, 0.8455], ["O", 0.5815, 0.083, 0.8391], ["La", 0.4594, 0.3185, 0.9228], ["Zr", 0.8031, 0.3045, 0.7054], ["O", 0.9981, 0.0183, 0.6707], ["O", 0.9913, 0.9856, 0.9625], ["O", 0.1339, 0.6374, 0.7304], ["O", 0.6705, 0.3858, 0.8187], ["O", 0.6817, 0.4519, 0.8946], ["O", 0.3947, 0.4128, 0.801], ["O", 0.8389, 0.1736, 0.6707], ["O", 0.6832, 0.0604, 0.7184], ["La", 0.6517, 0.5644, 0.7136], ["O", 0.6614, 0.3324, 0.96], ["Zr", 0.2242, 0.4774, 0.932], ["O", 0.045, 0.3572, 0.9042], ["O", 0.4894, 0.9901, 0.6705], ["O", 0.5018, 0.4978, 0.6728], ["O", 0.3359, 0.668, 0.9623], ["O", 0.7234, 0.6912, 0.8439], ["O", 0.1622, 0.836, 0.6712], ["Zr", 0.9545, 0.1932, 0.8132], ["O", 0.7202, 0.2165, 0.904], ["O", 0.9916, 0.0716, 0.7285], ["O", 0.2572, 0.3578, 0.7301], ["La", 0.9659, 0.7623, 0.8547], ["O", 0.2236, 0.9366, 0.8397], ["O", 0.3633, 0.4718, 0.9034], ["Zr", 0.3832, 0.6915, 0.7847], ["La", 0.2188, 0.901, 0.7746], ["O", 0.1789, 0.3271, 0.9635], ["O", 0.3094, 0.1417, 0.9605], ["Zr", 0.292, 0.2577, 0.7694], ["O", 0.1305, 0.3102, 0.8448], ["O", 0.6083, 0.2538, 0.7325], ["O", 0.875, 0.3034, 0.7901], ["O", 0.9252, 0.5088, 0.8618], ["O", 0.7749, 0.0112, 0.7981], ["O", 0.5667, 0.7131, 0.8006], ["La", 0.7165, 0.717, 0.9277], ["Zr", 0.7017, 0.3123, 0.8625], ["O", 0.9553, 0.8104, 0.9071], ["Zr", 0.3976, 0.963, 0.8643], ["Zr", 0.1201, 0.9767, 0.9304], ["O", 0.0371, 0.4996, 0.9635]]}, "definitions": "The barrier for holes is the channel's valence edge less the insulator's, and that for electrons is the insulator's conduction edge less the channel's. By our own rule, the glass's valence edge passes over one filled level for every 20 anions, which in oxides usually puts it 0.2 to 0.7 eV under the highest, and with nitrogen can put it further. Its conduction edge passes over up to as many empty levels that are spread over fewer than ten atoms.", "run_times": ["r²SCAN and HSE06 on the channel's crystal (8 atoms): 8 s on 16 vCPUs (Intel Xeon).", "melt, quench and vibrations of the glass with PET-MAD, 6 runs (98 atoms): 708 to 824 s each on 4 vCPUs (Intel Xeon).", "r²SCAN relaxation of the glass in the DFT code, 6 runs (98 atoms): 171 to 575 s each on 16 vCPUs (AMD EPYC, Intel Xeon).", "levels of the glass in the DFT code, once with HSE06 and twice with dielectric-dependent PBE0, 6 runs (98 atoms): 228 to 655 s each on 16 vCPUs (AMD EPYC, Intel Xeon).", "melt and quench of the insulator on the channel with PET-MAD, 10 runs (264 atoms): 889 to 1,684 s each on 16 vCPUs (AMD EPYC, Intel Xeon).", "r²SCAN relaxation of the stack in the DFT code, 10 runs (360 atoms): 170 to 428 s each on 16 vCPUs (AMD EPYC, Intel Xeon)."]}